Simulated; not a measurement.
{"series": "Responses to fields and strains: Al0.75Sc0.25N with 4 X on cation sites, in a cell of 48 formula units, as a film at +2% strain", "what_changes": "the element X", "about": "These values are gathered from the members' own records, and the series may have further members that aren't given here. A pair of members is compared in the methods that have both. The methods disagree on it if two put it in opposite orders, each by more than any stated margin, and it's otherwise too close to tell if one is within that margin. Signs are counted likewise. A percentage is null where the mean size is within the margin. Agreement between methods doesn't show that they're right.", "quantities": [{"quantity": "the wurtzite phase's static permittivity along c", "methods_and_checks": ["DFT, for one domain at 0 K, from structures that the learned potential PET-MAD proposed. Each functional has its own relaxations. Against measurements, the static permittivity of stress-free cells in r²SCAN+rVV10 had errors of −35 to +15% (9 values) in AlN and its alloys."], "members": [{"member": "B", "r²SCAN+rVV10": 13.41, "r²SCAN": 13.39, "PBEsol": 14.57, "LDA": 14.4}, {"member": "Y", "r²SCAN+rVV10": 14.84, "r²SCAN": 14.86, "PBEsol": 16.17, "LDA": 15.91}, {"member": "La", "r²SCAN+rVV10": 16.0, "r²SCAN": 16.04, "PBEsol": 17.41, "LDA": 17.18}, {"member": "Ga", "r²SCAN+rVV10": 13.32, "r²SCAN": 13.31, "PBEsol": 14.39, "LDA": 14.16}], "agreement": {"margin": 0.05, "all methods": {"on_each_member's_sign": {"agree": 4, "disagree": 0}, "on_each_pair's_order": {"agree": 6, "disagree": 0}}, "r²SCAN against r²SCAN+rVV10": {"on_each_member's_sign": {"agree": 4, "disagree": 0}, "on_each_pair's_order": {"agree": 6, "disagree": 0}, "mean_difference": 0.0075, "mean_absolute_difference_as_percent_of_the_mean_size": 0.2, "mean_absolute_difference_in_changes_between_members_as_percent_of_their_mean_size": 2.2}, "PBEsol against r²SCAN+rVV10": {"on_each_member's_sign": {"agree": 4, "disagree": 0}, "on_each_pair's_order": {"agree": 6, "disagree": 0}, "mean_difference": 1.24, "mean_absolute_difference_as_percent_of_the_mean_size": 8.6, "mean_absolute_difference_in_changes_between_members_as_percent_of_their_mean_size": 12.6}, "LDA against r²SCAN+rVV10": {"on_each_member's_sign": {"agree": 4, "disagree": 0}, "on_each_pair's_order": {"agree": 6, "disagree": 0}, "mean_difference": 1.02, "mean_absolute_difference_as_percent_of_the_mean_size": 7.1, "mean_absolute_difference_in_changes_between_members_as_percent_of_their_mean_size": 11.6}}}, {"quantity": "the wurtzite phase's e33, in C/m²", "methods_and_checks": ["DFT, for one domain at 0 K, from structures that the learned potential PET-MAD proposed. Each functional has its own relaxations. Against measurements, the constants e of stress-free cells in r²SCAN+rVV10 had errors of −13 to +24% (14 values) in AlN and its alloys."], "members": [{"member": "B", "r²SCAN+rVV10": 2.86, "r²SCAN": 2.75, "PBEsol": 3.07, "LDA": 3.24}, {"member": "Y", "r²SCAN+rVV10": 2.92, "r²SCAN": 2.84, "PBEsol": 3.17, "LDA": 3.3}, {"member": "La", "r²SCAN+rVV10": 2.76, "r²SCAN": 2.68, "PBEsol": 3.01, "LDA": 3.13}, {"member": "Ga", "r²SCAN+rVV10": 2.73, "r²SCAN": 2.64, "PBEsol": 2.91, "LDA": 3.05}], "agreement": {"margin": 0.015, "all methods": {"on_each_member's_sign": {"agree": 4, "disagree": 0}, "on_each_pair's_order": {"agree": 6, "disagree": 0}}, "r²SCAN against r²SCAN+rVV10": {"on_each_member's_sign": {"agree": 4, "disagree": 0}, "on_each_pair's_order": {"agree": 6, "disagree": 0}, "mean_difference": -0.09, "mean_absolute_difference_as_percent_of_the_mean_size": 3.2, "mean_absolute_difference_in_changes_between_members_as_percent_of_their_mean_size": 14.9}, "PBEsol against r²SCAN+rVV10": {"on_each_member's_sign": {"agree": 4, "disagree": 0}, "on_each_pair's_order": {"agree": 6, "disagree": 0}, "mean_difference": 0.223, "mean_absolute_difference_as_percent_of_the_mean_size": 7.9, "mean_absolute_difference_in_changes_between_members_as_percent_of_their_mean_size": 37.3}, "LDA against r²SCAN+rVV10": {"on_each_member's_sign": {"agree": 4, "disagree": 0}, "on_each_pair's_order": {"agree": 6, "disagree": 0}, "mean_difference": 0.363, "mean_absolute_difference_as_percent_of_the_mean_size": 12.9, "mean_absolute_difference_in_changes_between_members_as_percent_of_their_mean_size": 28.4}}}, {"quantity": "the wurtzite phase's d33 with its plane clamped, in pm/V", "methods_and_checks": ["DFT, for one domain at 0 K, from structures that the learned potential PET-MAD proposed. Each functional has its own relaxations. Against measurements, the constants d of stress-free cells in r²SCAN+rVV10 had errors of −22 to +28% (9 values) in AlN and its alloys."], "members": [{"member": "B", "r²SCAN+rVV10": 14.43, "r²SCAN": 13.65, "PBEsol": 17.87, "LDA": 18.63}, {"member": "Y", "r²SCAN+rVV10": 15.49, "r²SCAN": 14.97, "PBEsol": 19.5, "LDA": 19.62}, {"member": "La", "r²SCAN+rVV10": 13.81, "r²SCAN": 13.38, "PBEsol": 17.12, "LDA": 17.16}, {"member": "Ga", "r²SCAN+rVV10": 13.14, "r²SCAN": 12.59, "PBEsol": 15.9, "LDA": 16.22}], "agreement": {"margin": 0.05, "all methods": {"on_each_member's_sign": {"agree": 4, "disagree": 0}, "on_each_pair's_order": {"agree": 6, "disagree": 0}}, "r²SCAN against r²SCAN+rVV10": {"on_each_member's_sign": {"agree": 4, "disagree": 0}, "on_each_pair's_order": {"agree": 6, "disagree": 0}, "mean_difference": -0.57, "mean_absolute_difference_as_percent_of_the_mean_size": 4.0, "mean_absolute_difference_in_changes_between_members_as_percent_of_their_mean_size": 14.1}, "PBEsol against r²SCAN+rVV10": {"on_each_member's_sign": {"agree": 4, "disagree": 0}, "on_each_pair's_order": {"agree": 6, "disagree": 0}, "mean_difference": 3.38, "mean_absolute_difference_as_percent_of_the_mean_size": 23.8, "mean_absolute_difference_in_changes_between_members_as_percent_of_their_mean_size": 50.6}, "LDA against r²SCAN+rVV10": {"on_each_member's_sign": {"agree": 4, "disagree": 0}, "on_each_pair's_order": {"agree": 6, "disagree": 0}, "mean_difference": 3.69, "mean_absolute_difference_as_percent_of_the_mean_size": 26.0, "mean_absolute_difference_in_changes_between_members_as_percent_of_their_mean_size": 54.0}}}, {"quantity": "the wurtzite phase's thickness coupling kt², in %", "methods_and_checks": ["DFT, for one domain at 0 K, from structures that the learned potential PET-MAD proposed. Each functional has its own relaxations. Against measurements, the coupling of stress-free cells in r²SCAN+rVV10 had errors of −4 to +94% (7 values) in AlN and its alloys."], "members": [{"member": "B", "r²SCAN+rVV10": 25.8, "r²SCAN": 24.1, "PBEsol": 29.9, "LDA": 32.1}, {"member": "Y", "r²SCAN+rVV10": 25.6, "r²SCAN": 24.4, "PBEsol": 30.2, "LDA": 31.5}, {"member": "La", "r²SCAN+rVV10": 21.2, "r²SCAN": 20.2, "PBEsol": 25.0, "LDA": 26.1}, {"member": "Ga", "r²SCAN+rVV10": 23.3, "r²SCAN": 22.0, "PBEsol": 26.7, "LDA": 28.3}], "agreement": {"margin": 0.15, "all methods": {"on_each_member's_sign": {"agree": 4, "disagree": 0}, "on_each_pair's_order": {"agree": 5, "disagree": 1}}, "r²SCAN against r²SCAN+rVV10": {"on_each_member's_sign": {"agree": 4, "disagree": 0}, "on_each_pair's_order": {"agree": 5, "disagree": 1}, "mean_difference": -1.3, "mean_absolute_difference_as_percent_of_the_mean_size": 5.4, "mean_absolute_difference_in_changes_between_members_as_percent_of_their_mean_size": 13.7}, "PBEsol against r²SCAN+rVV10": {"on_each_member's_sign": {"agree": 4, "disagree": 0}, "on_each_pair's_order": {"agree": 5, "disagree": 1}, "mean_difference": 3.97, "mean_absolute_difference_as_percent_of_the_mean_size": 16.6, "mean_absolute_difference_in_changes_between_members_as_percent_of_their_mean_size": 24.2}, "LDA against r²SCAN+rVV10": {"on_each_member's_sign": {"agree": 4, "disagree": 0}, "on_each_pair's_order": {"agree": 6, "disagree": 0}, "mean_difference": 5.53, "mean_absolute_difference_as_percent_of_the_mean_size": 23.0, "mean_absolute_difference_in_changes_between_members_as_percent_of_their_mean_size": 31.7}}}, {"quantity": "the wurtzite phase's C33, in GPa", "methods_and_checks": ["DFT, for one domain at 0 K, from structures that the learned potential PET-MAD proposed. Each functional has its own relaxations. Against measurements, the stiffness of stress-free cells in r²SCAN+rVV10 had errors of −16 to +14% (19 values) in AlN and its alloys."], "members": [{"member": "B", "r²SCAN+rVV10": 198.0, "r²SCAN": 202.0, "PBEsol": 172.0, "LDA": 174.0}, {"member": "Y", "r²SCAN+rVV10": 188.0, "r²SCAN": 190.0, "PBEsol": 163.0, "LDA": 168.0}, {"member": "La", "r²SCAN+rVV10": 200.0, "r²SCAN": 200.0, "PBEsol": 176.0, "LDA": 183.0}, {"member": "Ga", "r²SCAN+rVV10": 208.0, "r²SCAN": 210.0, "PBEsol": 183.0, "LDA": 188.0}], "agreement": {"margin": 1.5, "all methods": {"on_each_member's_sign": {"agree": 4, "disagree": 0}, "on_each_pair's_order": {"agree": 5, "disagree": 1}}, "r²SCAN against r²SCAN+rVV10": {"on_each_member's_sign": {"agree": 4, "disagree": 0}, "on_each_pair's_order": {"agree": 5, "disagree": 1}, "mean_difference": 2.0, "mean_absolute_difference_as_percent_of_the_mean_size": 1.0, "mean_absolute_difference_in_changes_between_members_as_percent_of_their_mean_size": 19.4}, "PBEsol against r²SCAN+rVV10": {"on_each_member's_sign": {"agree": 4, "disagree": 0}, "on_each_pair's_order": {"agree": 6, "disagree": 0}, "mean_difference": -25.0, "mean_absolute_difference_as_percent_of_the_mean_size": 12.6, "mean_absolute_difference_in_changes_between_members_as_percent_of_their_mean_size": 9.7}, "LDA against r²SCAN+rVV10": {"on_each_member's_sign": {"agree": 4, "disagree": 0}, "on_each_pair's_order": {"agree": 6, "disagree": 0}, "mean_difference": -20.2, "mean_absolute_difference_as_percent_of_the_mean_size": 10.2, "mean_absolute_difference_in_changes_between_members_as_percent_of_their_mean_size": 33.9}}}]}